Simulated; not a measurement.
{"step": "Al(CH3)3Br* + MoO2Br* → Al(CH3)2Br* + MoO2(CH3)Br*", "face": "Mo(111)", "about": "Part of a network of reactions for the thermal atomic layer deposition of Mo on itself. The slab was cut from the crystal at rev-vdW-DF2's lattice (a = 3.149 Å), and is 9.7 Å thick, with its lowest 50% of atoms held. In rev-vdW-DF2 its surface energy is 8% above that of the lowest face that was tried, (110). In rev-vdW-DF2's tests of this slab with Cl, CO and an adatom, a finer k-mesh than the energies' moved an energy of adsorption by up to 0.03 eV (1.5%), a wider cell (where the site was the same) by 0.010 eV (0.6%), and more held layers by 0.06 eV (3.7%), where the percentages are of those energies' mean size.", "method": "Plane-wave PAW DFT in our DFT code. rev-vdW-DF2 made the structures and vibrations, from starts that learned potentials proposed, and r²SCAN+rVV10, optB88-vdW and RPBE are single points on those structures. optB88-vdW is close kin to rev-vdW-DF2, so their agreement shows little, and RPBE has no dispersion, so it binds large fragments too weakly. A star marks what is adsorbed. Each fragment is alone in its cell on a clean face, where a film that grows is crowded and rough. Energies are electronic, with no zero-point energy unless they say so. The slab is Mo84, with its lowest 42 atoms held, in a cell of 1.20 nm² by 27.5 Å, with a dipole correction. Its k-mesh is 2×2 shifted for structures and 3×3 shifted for energies, which are extrapolated from a Gaussian smearing of 0.2 eV. Each energy had a search for lower electronic states. rev-vdW-DF2's also tested for a magnet, and the other methods have spin only where it found one. Wavenumbers are with the slab held still, so by the reduced mass the stretch of a bond to one of its atoms is too low, by up to about half where that atom is much the lighter. Reactants and products are each at their lowest found, and apart, from runs that aren't among those timed here. Atoms count as bonded within 1.22 times the sum of their covalent radii plus 0.1 Å, and hollows of different stacking aren't told apart.", "search": "The learned potential PET-MAD began 36 scans and 80 guesses with the bonds half made, and refined the lowest, which it also tried at 24 other places. Another learned potential climbed from 32 copies of the lowest tops. DFT tried 2 of the lowest paths, and a lower one may exist. Moves between sites and conformers are taken to be faster than the step. One calculator jumped between all these structures, which is the likely cause of any warning on its trajectory's energy.", "known_errors": ["Against 15 barriers of small molecules on Ru, Rh, Ir and NiAl, derived from measurements (three are those of functionals that match molecular beams, one of them RPBE), the mean absolute error was 0.41 eV (46% of the mean size) in rev-vdW-DF2, 0.50 (55%) in r²SCAN+rVV10, 0.35 (39%) in optB88-vdW and 0.16 (18%) in RPBE. On average rev-vdW-DF2 put the 7 from the gas 0.56 eV (77%) too low, the 5 splittings on the surface 0.29 eV (31%) too low and the 3 recombinations 0.28 eV (22%) too high. In rev-vdW-DF2, 29 differences between them of over 0.2 eV (0.87 on average) were 58% off, and 86% had the right sign. So rev-vdW-DF2 missed our pass mark (0.2 eV and 25%, with differences under 50% off and 85% right in sign). RPBE met it. Trends between faces are barely tested. No measured case had a halogen, a precursor or a large ligand, or was on Mo or a silicide.", "In all 26 whole reactions that were checked against tabulated enthalpies (of metal halides, carbonyls and RuO₄), all four methods put the way from the gaseous precursor to the film too far uphill, by a mean 1.6 to 1.9 eV a molecule (47% to 57% of the mean size). Their spread doesn't show this error, and how it's shared among the steps is unknown.", "A random 162 steps were searched again on PET-MAD alone, about three times as hard and from another seed. In rev-vdW-DF2 its top was over 0.1 eV lower (about 14% of a typical barrier) in 24, and that much higher in 11. Only 10 of the lower ones were converged saddles that lead to the products, and those were at most 0.5 eV lower.", "As a test of the program alone, VASP made r²SCAN+rVV10 single points on the same structures for 1099 steps of smaller fragments without spin. Its barriers differed from our DFT code's by a mean 0.004 eV (0.6% of their mean size), and by at most 0.03."], "outcome": "On the lowest proposed path DFT couldn't converge this step's saddle, so the barrier is only an estimate, which may be too high or too low. The top is no stationary point: DFT relaxed it with its reacting coordinates held where PET-MAD's path was highest, and with springs on any other bond within the adsorbate that was about to part. Its distances from the slab were held too, as a first relaxation slid away from that point or was otherwise unsound. ", "reaction_energy_eV": {"rev-vdW-DF2": -1.45, "r²SCAN+rVV10": -1.63, "optB88-vdW": -1.18, "RPBE": -1.03, "range": "0.60 eV, 45% of their mean size (0.45 eV without RPBE)", "signs": "agree"}, "in_rev-vdW-DF2": {"apart": {"Al(CH3)3Br*": "Br to 1 Mo; C to 1 Mo (×2); H to 1 Mo (×2)", "MoO2Br*": "Mo to 7 Mo; Br to 1 Mo; O to 2 Mo (×2)", "Al(CH3)2Br*": "Al to 7 Mo; Br to 1 Mo; C to 1 Mo (×2)", "MoO2(CH3)Br*": "Mo to 7 Mo; Br to 1 Mo; C to 2 Mo; O to 2 Mo (×2)"}, "at_the_top": {"bonds_to_the_slab_Å": {"Al1–Mo(s)": [2.7, 2.71, 2.74, 2.92, 3.1, 3.18, 3.18], "Br2–Mo(s)": [2.54], "C3–Mo(s)": [2.25], "C7–Mo(s)": [2.41], "C11–Mo(s)": [2.41], "Mo15–Mo(s)": [2.6, 2.7, 2.79, 2.89, 2.98, 3.17, 3.23], "Br16–Mo(s)": [2.6, 2.73, 2.96], "O17–Mo(s)": [1.95], "O18–Mo(s)": [1.97]}, "own_bonds_Å": {"Al1–Br2": 2.82, "Al1–C7": 2.11, "Al1–C11": 2.14, "Mo15–Br16": 3.05, "Mo15–O17": 1.88, "Mo15–O18": 1.87}, "bader_charge_e": -2.24, "bader_charges_e": {"Al1": 1.58, "Br2": -0.58, "C3": -0.45, "C7": -0.71, "C11": -0.69, "Mo15": 1.03, "Br16": -0.51, "O17": -1.02, "O18": -0.99}, "work_function_eV": {"clean": 4.27, "with_it": 4.44}, "d_band_centre_of_the_bonded_atoms_when_clean_eV": -0.17, "largest_move_of_a_slab_atom_Å": 0.28, "wavenumbers_cm-1": "120i 14 33 49 69 85 92 116 133 150 158 161 167 173 197 211 216 221 237 267 327 335 367 385 407 429 444 456 476 518 559 602 610 638 647 683 1133 1192 1212 1325 1342 1353 1368 1392 1411 2597 2781 2852 2904 2939 2943 2959 3001 3017"}}, "notes": ["Past the top further bonds part, to give Al(CH3)2Br* + MoO2(CH3)* + Br*, so the path doesn't end at the equation's products, and any backward rate follows only from detailed balance."], "run_times": ["a search for a fragment's poses with the learned potential PET-MAD (98 atoms): 795 s on 16 vCPUs (AMD EPYC).", "a search for a step's saddles with the learned potential PET-MAD (102 atoms): 2,896 s on 16 vCPUs (Intel Xeon).", "rev-vdW-DF2 search for a saddle and its ends in our DFT code, with the learned potential PET-MAD choosing the steps, 2 runs (102 atoms): 1,414 to 8,825 s each on 16 vCPUs (AMD EPYC).", "rev-vdW-DF2 relaxation of a slab in our DFT code (84 atoms): 71 s on 16 vCPUs (Intel Xeon).", "rev-vdW-DF2 single point on a slab in our DFT code, with a search for lower electronic states, 3 runs (84 to 102 atoms): 73 to 1,250 s each on 16 vCPUs (AMD EPYC, Intel Xeon).", "r²SCAN+rVV10 single point on a slab in our DFT code, with a search for lower electronic states, 2 runs (84 to 102 atoms): 220 to 253 s each on 16 vCPUs (AMD EPYC).", "optB88-vdW single point on a slab in our DFT code, with a search for lower electronic states, 2 runs (84 to 102 atoms): 70 to 125 s each on 16 vCPUs (AMD EPYC).", "RPBE single point on a slab in our DFT code, with a search for lower electronic states, 2 runs (84 to 102 atoms): 80 to 83 s each on 16 vCPUs (AMD EPYC).", "searches for saddles and their ends with a learned potential, and not DFT (102 atoms): 44 s on one shared H100.", "rev-vdW-DF2 relaxation of a held top in our DFT code, with the learned potential PET-MAD choosing the steps (102 atoms): 289 s on 16 vCPUs (Intel Xeon).", "rev-vdW-DF2 force constants of an adsorbate by finite differences in our DFT code, 3 runs (102 atoms): 1,142 to 1,684 s each on 16 vCPUs (AMD EPYC, Intel Xeon)."]}